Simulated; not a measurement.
{"formula": "ZnO", "space_group": "P6_3mc", "property": "the elastic constants, and the bulk, shear and Young's moduli", "method": {"name": "small strains, starting from the crystal as relaxed in vdW-DF-cx", "program": "VASP 6.6.1", "run_in": "vdW-DF-cx", "as_run": ["VASP strained the relaxed crystal, in vdW-DF-cx."], "in_general": "The cell is strained slightly along each independent direction, its atoms are relaxed, and the elastic constants are read from the stresses, in the ground state's own method and magnetic order. The moduli are Hill's means for a dense polycrystal at 0 K. They say how a perfect crystal gives at first, and nothing of when it yields or breaks. Our DFT code, VASP or ABINIT gives the forces and stresses, and our own scripts fit the constants to them. Outside our DFT code they also relax the atoms, and they correct VASP's stress for its cutoff."}, "notes": ["VASP strained the relaxed crystal, in vdW-DF-cx."], "structure": {"cell": {"a": 3.238, "c": 5.233}, "sites": [["Zn", "2b", "1/3", "2/3", 0], ["O", "2b", "1/3", "2/3", 0.3786]], "relaxed_in": "vdW-DF-cx", "starting_structure": "a measured one from the Crystallography Open Database"}, "values": {"bulk_modulus_in_GPa": 141, "shear_modulus_in_GPa": 39, "Young's_modulus_in_GPa": 107}, "notes_on_the_results": {"notes": ["Elastic constants in GPa (atoms relaxed under strains of about 1%, x along a and y in the plane of a and b): C₁₁ = 196, C₁₂ = 121, C₁₃ = 106, C₃₃ = 210, C₄₄ = 34.5.", "A polycrystal, by Hill's mean: bulk modulus 141 GPa, shear modulus 38.8 GPa, Young's modulus 107 GPa, Poisson's ratio 0.37."]}, "run_times": {"this_calculation": ["The learned potential PET-OMat, finite-difference Hessian to precondition DFT's relaxation, 4 runs (4 atoms): 7 to 8 s each on 4 vCPUs (AMD EPYC), summing to 31 s.", "VASP, vdW-DF-cx relaxation in a fixed cell for the elastic constants, 4 runs (4 atoms, 1,352 k-points, 3 steps): 51 s to 2.9 min each on 16 vCPUs (AMD EPYC), summing to 7.1 min.", "Together these used 1.9 vCPU-hours."]}}